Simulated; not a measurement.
{"formula": "ZnPSeS2", "space_group": "C2/m", "property": "electronic permittivity and Born charges", "method": {"name": "HSE06 perturbation theory, with the ions held, on the structure from r²SCAN+rVV10", "program": "dft", "known_error": "In our tests of HSE06 on 19 crystals without moments, the electronic permittivity was typically 2% from the measured one, and at worst 35% too low."}, "notes": ["The indices and the reflectance, at normal incidence, hold well below the gap and above the vibrations, and the polarisability is by Clausius and Mossotti's relation. A single permittivity is a mean over directions, and the single index and the reflectance follow from the mean electronic permittivity. The principal indices are listed lowest first, and the birefringence is their spread.", "Tensors have x along a and y in the plane of a and b, and a Born tensor is that of the atom at its site's listed position, with a row for each direction of the field.", "The structure's stability wasn't tested in HSE06.", "The remaining notes are on the crystal's structure and ground state.", "The gap in r²SCAN+rVV10 is typically 20 to 30% too narrow, by our tests."], "values": {"electronic_permittivity": 6.09, "refractive_index": 2.47, "principal_refractive_indices": [2.09, 2.619, 2.651], "birefringence": 0.562, "reflectance_below_the_gap": 0.179, "electronic_polarisability_Å3_per_formula_unit": 15.8, "electronic_permittivity_tensor": [[7.03, 0, -0.03], [0, 6.86, 0], [-0.03, 0, 4.37]], "born_charges_e": [{"site": "Zn", "mean": 2.49, "tensor": [[2.99, 0, 0.04], [0, 3.07, 0], [0.07, 0, 1.4]]}, {"site": "P", "mean": 2.08, "tensor": [[2.78, 0, -0.09], [0, 2.72, 0], [-0.02, 0, 0.75]]}, {"site": "Se", "mean": -1.31, "tensor": [[-1.93, 0, -0.23], [0, -1.34, 0], [-0.09, 0, -0.68]]}, {"site": "S", "mean": -1.63, "tensor": [[-1.92, 0.52, 0.14], [0.43, -2.23, -0.22], [0.02, -0.03, -0.74]]}]}, "structure": {"cell": {"a": 6.109, "b": 10.396, "c": 6.917, "beta": 106.89}, "sites": [["Zn", "4g", 0, 0.1693, 0], ["P", "4i", 0.4376, 0, 0.8336], ["Se", "4i", 0.2464, 0, 0.2564], ["S", "8j", 0.2442, 0.3345, 0.2394]], "relaxed_in": "r²SCAN+rVV10", "starting_structure": "a calculated one, made by putting other elements into a structure from the Materials Project or the Crystallography Open Database and relaxing it with the learned potential PET-OMat"}, "ground_state": {"method": "r²SCAN+rVV10", "program": "dft", "energy_above_hull_meV_per_atom": 5, "magnetic_order": "none"}, "notes_on_the_results": {"notes": ["Light that passes straight through the layers has indices of 2.619 and 2.651, which differ by 0.032."]}, "run_times": {"this_property": ["HSE06 single point (10 atoms, 3×3×3 k-mesh): 8 s on 16 vCPUs (AMD EPYC).", "HSE06 DFPT permittivity and Born charges with their ground state (10 atoms, 3×3×3 k-mesh, further k-points of its own for the field's response): 1.9 min on 16 vCPUs (AMD EPYC).", "Together these used 33 vCPU-minutes."]}}